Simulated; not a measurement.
{"formula": "NaNiO2", "space_group": "C2/m", "property": "magnetic ground state among collinear orders", "method": {"name": "r²SCAN+U (U = 2.4 eV on Ni)", "program": "dft", "known_error": "On oxides and halides with a U in our tests, it told rightly whether a magnet has a net moment or is an antiferromagnet in 158 of 184, missed measured ordered moments by 0.3 μB on average, and gave an order to 10 of 11 that really have none. Its competing phases and elements may have used one too. Put on one zero, their energies agreed within 0.13 meV per atom in nine of ten, but about one magnetic run in fifty ended in another state."}, "notes": ["The moments are spins alone, and a site's is that within a sphere whose radius is about 0.4 of its atom's shortest bond.", "In our tests on oxides, the gap in r²SCAN with a U missed measured ones by 0.5 eV on average, and was about as often too wide as too narrow."], "caution": "Some of these results are doubtful; see the notes after them.", "structure": {"cell": {"a": 5.338, "b": 2.831, "c": 5.572, "beta": 110.92}, "sites": [["Na", "2a", 0, 0, 0], ["Ni", "2d", 0, 0.5, 0.5], ["O", "4i", 0.2136, 0, 0.6975]], "relaxed_in": "r²SCAN+U (U = 2.4 eV on Ni)", "starting_structure": "a measured one from the Crystallography Open Database"}, "values": {"magnetic_order": "antiferromagnetic", "kind_of_order_is_decided_in_this_method": true, "net_moment_μB_per_formula_unit": 0.0, "site_moments_μB": {"Ni": [0.99, -0.99], "O": [0.16, -0.16]}, "list_of_orders": [{"order": "the ground state's order (spins opposed in none of the Ni–Ni pairs at 2.83 Å, all at 3.02 Å and all at 5.44 Å)", "energy_meV_per_magnetic_atom": -4.3}, {"order": "spins opposed in none of the Ni–Ni pairs at 2.83 Å, all at 3.02 Å and none at 5.44 Å", "energy_meV_per_magnetic_atom": -3.9}, {"order": "spins opposed in none of the Ni–Ni pairs at 2.83 Å, half at 3.02 Å and half at 5.44 Å", "energy_meV_per_magnetic_atom": -0.8}, {"order": "parallel spins", "energy_meV_per_magnetic_atom": 0}, {"order": "spins opposed in all of the Ni–Ni pairs at 2.83 Å, half at 3.02 Å and half at 5.44 Å", "energy_meV_per_magnetic_atom": 2.7}]}, "measured": ["The measured magnetic order is antiferromagnetic, in ferromagnetic layers stacked antiferromagnetically, at 5 K, by neutron diffraction, on a powder (Lewis et al., arXiv:cond-mat/0409727, 2004).", "A real order can be non-collinear, or repeat over a longer distance than any of the few arrangements that are calculated."], "ground_state": {"method": "r²SCAN+U", "program": "dft", "energy_above_hull_meV_per_atom": 0}, "notes_on_the_results": {"notes": ["By their coarse meshes of k-points, the list's energies can be several meV off.", "Spins are parallel out to 2.83 Å, and opposed in all of the Ni–Ni pairs at 3.02 Å. The spins form alternating (100) layers, 2.5 Å apart.", "This is the lowest state found from ten collinear starts. The list's distances and energies, per Ni, are from rougher runs with fewer k-points, on the structure relaxed from parallel spins. With the full k-points, and relaxed only where that promised a gain, this state lies 4.3 meV per Ni below parallel spins. Relaxing this order promised next to no gain, so its structure is the one to which the parallel start relaxed. The list leaves out further states, from +0.4 up.", "The electrons with a U may settle in several states, and this is the lowest that a search found in this cell."]}}